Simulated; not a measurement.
{"formula": "Ba2YbCu4O8", "space_group": "Cmmm", "property": "band gap", "method": {"name": "HSE06, without phonons or spin–orbit coupling", "program": "dft", "known_error": "In our tests on 44 magnetic insulators of 3d metals, HSE06 missed the measured gap, mostly an edge of absorption, by 0.7 eV on average, and was usually too wide."}, "notes": ["Whether the gap is direct is judged in the zone of the magnetic cell, which is twice as large as the crystal's primitive cell and folds its bands.", "HSE06 can hold up moments and open a false gap in a compound of more than divalent copper that is really a metal.", "HSE06 with spin–orbit coupling isn't set up here for magnets.", "Spin–orbit coupling, which is left out, splits a partly filled f shell, and may change this gap markedly.", "The remaining notes are on the crystal's structure and ground state.", "r²SCAN binds trivalent Yb too weakly, by about 0.6 eV for each Yb atom beyond its usual error, and divalent YbCl₂ by 0.4, in our tests against measurement. It also puts Yb's filled 4f levels too high, which narrows the gap of a compound of divalent Yb or closes it.", "r²SCAN can give a metal moments that are too large, or that the real one lacks, and can choose the wrong order."], "caution": "Some of these results are doubtful; see the notes after them.", "values": {"band_gap_eV": 0.12, "gap_type": "indirect, but nearly direct", "least_direct_gap_eV": 0.15, "band_gap_with_spin_orbit_eV": null}, "structure": {"cell": {"a": 3.843, "b": 27.066, "c": 3.841}, "sites": [["Ba", "4i", 0, 0.1344, 0], ["Yb", "2a", 0, 0, 0], ["Cu", "4j", 0, 0.2873, 0.5], ["Cu", "4j", 0, 0.4404, 0.5], ["O", "4i", 0, 0.4482, 0], ["O", "4j", 0, 0.0515, 0.5], ["O", "4j", 0, 0.2182, 0.5], ["O", "4j", 0, 0.3545, 0.5]], "relaxed_in": "r²SCAN", "starting_structure": "a calculated one from the Materials Project"}, "ground_state": {"method": "r²SCAN", "program": "dft", "energy_above_hull_meV_per_atom": 0, "band_gap_eV": 0.0, "magnetic_order": "antiferromagnetic"}, "notes_on_the_results": {"notes": ["The moments change markedly in HSE06: one on Yb is 0.97 μB and has turned over, against 0.87 μB in r²SCAN.", "The remaining notes are on the crystal's structure and ground state.", "With an open 4f shell on Yb, the crystal may really have a gap: in our tests r²SCAN left none in NaYbS₂, to which HSE06 gave 2.2 eV."]}, "run_times": {"this_property": ["HSE06 single point with band energies, with its SCF unconverged, 2 runs (30 atoms, 48 k-points, bands at 6 k-points, spin-polarised): 4.1 to 6.1 min each on 32 vCPUs (AMD EPYC).", "PBEsol+U single point, 2 runs (30 atoms, 9 k-points, spin-polarised): 57 to 59 s each on 4 vCPUs (AMD EPYC).", "PBEsol+U search for the lowest filling of the orbitals (30 atoms, 9 k-points, spin-polarised, light settings): 4.2 min on 4 vCPUs (AMD EPYC).", "HSE06 single point with band energies, 4 runs (30 atoms, 48 k-points, spin-polarised): from 51 min (bands at 6 k-points) to 64 min (bands at 15 k-points) on 32 vCPUs (AMD EPYC), summing to 4.0 h.", "Together these used 134 vCPU-hours."]}}